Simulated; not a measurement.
{"formula": "ScRu2Ga2", "space_group": "P4/mbm", "property": "Mössbauer parameters", "of": {"nucleus": "99Ru"}, "method": {"name": "r²SCAN", "program": "dft", "known_error": "In our tests its isomer shifts missed 11 measured ones by 0.06 mm/s on average, of a range of 1.9."}, "notes": ["The parameters are for atoms at rest. Velocities are for the γ ray of 89.4 keV. The coupling is eQVzz, for the excited level's tabulated quadrupole moment Q of +231 mb (Stone, IAEA, INDC(NDS)-0833, 2021).", "The isomer shift is against Ru metal, from the density at the nucleus by a straight line that is fitted to the measured shifts of 11 sites. Four of those are complex ions, which we calculated in salts of our own choice. We haven't compared this nucleus's calculated couplings with measured ones."], "structure": {"cell": {"a": 7.075, "c": 3.022}, "sites": [["Sc", "2a", 0, 0, 0], ["Ru", "4h", 0.1676, 0.6676, 0.5], ["Ga", "4g", 0.3709, 0.8709, 0]], "relaxed_in": "r²SCAN", "starting_structure": "a calculated one from the Open Quantum Materials Database"}, "values": {"sites": {"Ru": {"isomer_shift_mm_per_s": -0.47, "quadrupole_coupling_mm_per_s": -0.45, "Vzz_1e21_V_per_m2": -5.86, "asymmetry": 0.1, "Vzz_axis": "along c"}}}, "ground_state": {"method": "r²SCAN", "program": "dft", "energy_above_hull_meV_per_atom": 18, "magnetic_order": "none"}, "notes_on_the_results": {"notes": ["By Löwdin's projections, Ru's d orbitals hold 7.56 electrons, and dxy + dx²−y² − (dxz + dyz)/2 − dz² is +0.22, with z along the axis of Vzz. These counts move charge from anions to cations, so they compare only between sites with like neighbours, and to about 0.03 electron. A positive imbalance makes Vzz more positive, but uneven p orbitals, which aren't counted, often outweigh it."]}, "run_times": {"this_property": ["r²SCAN single point with electric field gradients (10 atoms, 2,432 k-points): 14 s on 16 vCPUs (AMD EPYC).", "r²SCAN single point with electric field gradients (10 atoms, 1,274 k-points): 31 s on 4 vCPUs (AMD EPYC).", "r²SCAN single point (10 atoms, 550 k-points): 26 s on 4 vCPUs (AMD EPYC).", "Together these used 7.5 vCPU-minutes."]}}